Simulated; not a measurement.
{"formula": "Si", "crystal": "Si", "space_group": "Fd-3m", "property": "how much a point defect lowers the lattice thermal conductivity", "of": {"defect": "La on Si's site", "site": "8a (0.125, 0.125, 0.125)", "charge": -1, "unpaired_electrons": 0, "masses_amu": {"La": 138.9, "Si": 28.1}, "1e20_per_cm3_as_percent_of_the_atoms": 0.2}, "method": {"programs": "VASP 6.6.1, with our own scripts for the relaxations and force constants", "steps": ["The defect's spin and starting structure were taken from a separate search of ours in VASP, among several structures. By that search's energies in r²SCAN, set against HSE06's band edges, this is its stable charge for Fermi levels from 0.83 to 1.14 eV above the valence-band top, in a gap of 1.14 eV.", "The aim was to relax it in r²SCAN in supercells of 64 and 216 sites, and in HSE06 and PBEsol in 64, in a uniform background charge, and to take its force constants from moving the nearby atoms by ±0.02 Å, for its scattering of phonons. The runs have a cutoff of 420 eV and one k-point, away from Γ, but for r²SCAN's relaxation in the small supercell, which has 4 symmetric ones."], "sites_in_the_supercells": {"small": 64, "large": 216}}, "no_result": "Its force constants in r²SCAN, in the small supercell, leave one distortion unstable, but relaxing along that gained under 1 meV. So either its well is too flat for these force constants to resolve, or the single k-point has softened it, and no harmonic scattering rates can be given.", "structure": {"host": {"cell_in_Å": {"r²SCAN": {"a": 5.44}, "HSE06": {"a": 5.432}, "PBEsol": {"a": 5.436}}, "sites_in_r²SCAN": [["Si", "8a", 0.125, 0.125, 0.125]], "origin_choice": 2, "starting_structure": "a measured one from the Crystallography Open Database"}}, "notes": ["VASP prints its BRMIX warning once in a charged cell's first, rough run, since that starts from neutral atoms' density. That one is harmless."], "run_times": ["r²SCAN relaxation in VASP, 2 runs (64 atoms): 315 to 759 s each on 32 vCPUs (AMD EPYC).", "r²SCAN relaxation in VASP, 2 runs (64 atoms): 55 to 119 s each on 16 vCPUs (AMD EPYC).", "r²SCAN force constants in VASP, 2 runs (64 atoms): 1,475 to 2,089 s each on 16 vCPUs (AMD EPYC, Intel Xeon).", "the change in the force constants, and the supercell's stability, 2 runs: 2 s each on 4 vCPUs (AMD EPYC)."]}